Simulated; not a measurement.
{"formula": "Li2BaP2O7", "space_group": "C2/c", "property": "orbital make-up of the electronic states", "method": {"name": "r²SCAN, with Löwdin's projections of the states", "program": "our DFT code", "known_error": "In our tests on 61 crystals, our DFT code and VASP agreed within 0.05 eV on a centre and 1 point on a share nine times in ten, but another choice of orbitals often changes a share by 10 to 60% of itself, and typically moves a centre by 0.1 eV, or by 0.3 for an early metal's d and 0.7 for a metal's p."}, "notes": ["Our DFT code projects the states on free atoms' orbitals, made orthogonal by Löwdin's method, and our own script averages over energy, so counts and shares are approximate.", "A shell's centre is the mean energy of the middle 80% of its filled states, over all its element's atoms, and its marks are the means around their 10% and 90% points. Its count includes its share of the bonds, so a formally empty shell has one too.", "What a shell has below the lowest energy that is counted, as in the 2s bands of N, O and F, is left out, so its count can be short.", "Energies are from the valence-band top, and states are counted down to −12 eV, or −17 for Ba 5p. A shell may have gaps between its marks, so its centre is a mean and needn't be a level. Weight in a distant band can pull a mark far out, and the centre too.", "The shares of the highest filled and the lowest empty state are means over any states that are degenerate with them. Those within 0.3 eV can differ, since a flatter band nearby can outweigh that state.", "The empty d shell of Ba is projected on for the shares, and not for the counts.", "The d shell of Ba is wide enough to take in part of the neighbours' states, so its weight in the filled states can be too high.", "These states are calculated without spin–orbit coupling, which would split Ba 5p.", "The remaining notes are on the crystal's structure and ground state.", "The gap in r²SCAN is typically 20 to 30% too narrow, by our tests."], "caution": "Some of these results are doubtful; see the notes after them.", "values": {"filled_shells": {"Ba 5p": {"electrons_per_atom": 5.9, "centre_eV": -10.14, "lower_mark_eV": -10.3, "upper_mark_eV": -8.7}, "P 3p": {"electrons_per_atom": 1.1, "centre_eV": -4.84, "lower_mark_eV": -8.2, "upper_mark_eV": -2.5}, "O 2p": {"electrons_per_atom": 5.1, "centre_eV": -2.51, "lower_mark_eV": -6.0, "upper_mark_eV": -0.5}}, "shares_within_0.3_eV_of_the_valence_band_top_percent": {"O 2p": 97, "Ba 5d": 1, "the rest": 2}, "shares_within_0.3_eV_of_the_conduction_band_bottom_percent": {"Ba 5d": 7, "O 2p": 3, "P 3p": 1, "the rest": 89}, "shares_of_the_highest_filled_state_percent": {"O 2p": 98, "Ba 5d": 1, "the rest": 1}, "shares_of_the_lowest_empty_state_percent": {"Ba 5d": 4, "O 2p": 2, "the rest": 94}}, "structure": {"cell": {"a": 7.095, "b": 12.13, "c": 13.855, "beta": 90.73}, "sites": [["Li", "4e", 0, 0.232, 0.25], ["Li", "4e", 0, 0.7665, 0.25], ["Li", "8f", 0.036, 0.2332, 0.5095], ["Ba", "8f", 0.1833, 0.0268, 0.1206], ["P", "8f", 0.1788, 0.3948, 0.62], ["P", "8f", 0.2184, 0.3686, 0.1348], ["O", "8f", 0.0041, 0.3248, 0.6348], ["O", "8f", 0.0857, 0.274, 0.1118], ["O", "8f", 0.0895, 0.4806, 0.1219], ["O", "8f", 0.1224, 0.1138, 0.9362], ["O", "8f", 0.1732, 0.1107, 0.3002], ["O", "8f", 0.2173, 0.1352, 0.7603], ["O", "8f", 0.2387, 0.1258, 0.4789]], "relaxed_in": "r²SCAN", "starting_structure": "a measured one from the Crystallography Open Database"}, "ground_state": {"method": "r²SCAN", "program": "our DFT code", "energy_above_hull_meV_per_atom": 0, "magnetic_order": "none"}, "notes_on_the_results": {"notes": ["The highest energy at which Ba 5p holds most of the states is −9.97 eV, and the next band begins 0.75 eV above that.", "The rest of the states lies in shells that aren't named, such as most elements' outer s, or in no orbital, as between the atoms. At the conduction-band bottom it is so large that the named shells are a poor description. Most metals' empty p shells aren't projected on, so their neighbours' counts and shares take in part of that weight."]}, "run_times": {"this_property": ["Our DFT code, r²SCAN single point with density of states, 2 runs (48 atoms, 48 k-points, 324-point k-mesh for the density of states): 91 to 97 s each on 16 vCPUs (AMD EPYC).", "Of these, the runs added for the analysis of the shells (methods run: r²SCAN) used 26 vCPU-minutes.", "Of these, the runs added for the analysis of the band edges (methods run: r²SCAN) used 24 vCPU-minutes.", "A calculation may also rest on runs that weren't added for it."]}}